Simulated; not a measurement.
{"material": "amorphous Hf₆₅Zr₃₅ oxynitride with 39% N", "family": "amorphous high-κ oxides", "design": {"base": "Hf", "second": "Zr", "second_percent": 35, "third": null, "third_percent": 0, "fourth": null, "fourth_percent": 0, "nitrogen": 39}, "nominal_atomic_percent": {"Hf": 24.31, "N": 24.41, "O": 38.18, "Zr": 13.09}, "method": "One cell of this glass, which learned potentials quenched from the melt and DFT then relaxed. One cell's values scatter about the glass's. Springs kept the hot anions from pairing. So fast a quench leaves more disorder than a real glass has, and the composition may really crystallise or unmix. VASP then calculated the cells in r²SCAN+rVV10 at one k-point, without spin. A cell counts as relaxed if no force is over 0.15 eV/Å. A learned potential proposes how the ions follow a strain or a field, and directions in which it slides are pinned. That can leave one cell's modulus a fifth too high. The moduli are Voigt's averages, an upper bound. Neighbours are counted within 1.32 times the cation's usual distance to its three nearest anions, and their means are over the cations. The mean bond length averages each kind of bond's median. The formation energy is from the elements' crystals and molecules, whose runs had their own cutoff and k-meshes, with no correction. The electrons' responses are plain r²SCAN's. The spectrum is of independent electrons on a finer mesh, with the empty bands raised by HSE06's shift. Tauc's line is fitted where α is 30,000 to 200,000 per cm, and no gap is given where it ends well below the cells' lowest transitions. The index is at 633 nm, from ε∞ in a finite field, with that spectrum's dispersion.", "check_against_measurements": {"summary": "Against measurements on dense films and bulk glasses of oxides and oxynitrides, this method's mean error, and its root-mean-square error in a change, were: density 1% low and 5% (45 cases); Young's modulus 18% low and 21% (29 cases); index 1% high and 3% (34 cases); dielectric constant κ 3% low and 37% (76 cases); Tauc gap 13% low and 23% (31 cases, and 1 with no value). Over amorphous materials of all sorts, they were 1% high and 2% for 50 bond lengths, and 1% high and 13% for 53 coordination numbers. No formation energy or thermal conductivity was compared.", "properties": {"density": {"bar": "met", "least_change_taken_as_resolved": "12%"}, "Young's modulus": {"bar": "missed, with an error in a change of 21% (23% among films), against a bar of 11% and 64% for predicting no change", "least_change_taken_as_resolved": "26%"}, "refractive index": {"bar": "missed, with an error in a change of 4.1% among films, against a bar of 3.5% and 19% for predicting no change", "least_change_taken_as_resolved": "7%"}, "dielectric constant κ": {"bar": "missed, with an error in a change of 37% (45% among films), against a bar of 15% and 90% for predicting no change", "least_change_taken_as_resolved": "57%"}, "Tauc gap": {"bar": "missed, with an error in a change of 23%, against a bar of 9% and 39% for predicting no change", "least_change_taken_as_resolved": "26%"}, "mean bond length": {"bar": "missed, with an error in a change of 2.7% among films, against a bar of 2% and 22% for predicting no change", "least_change_taken_as_resolved": "4%"}, "mean coordination number": {"bar": "missed, with an error in a change of 13% (15% among films), against a bar of 10% and 69% for predicting no change", "least_change_taken_as_resolved": "17%"}}}, "known_limit": "In the comparison with measurements, five of nine films with much La or Zr had a calculated κ of 1.6 to 1.8 times the measured one, though two of LaLuO₃ had a third too little. So a rise in κ that comes from adding either may not be real.", "atoms_in_the_cell": {"Hf": 24, "N": 24, "O": 38, "Zr": 13}, "density_g_per_cm3": 8.359, "youngs_modulus_gpa": 142.264, "mean_coordination": 5.946, "mean_bond_length_angstrom": 2.132, "formation_energy_ev_per_atom": -2.859, "static_dielectric_constant": 25.12, "refractive_index": 2.445, "tauc_gap_ev": 3.21, "bulk_modulus_gpa": 137.405, "shear_modulus_gpa": 53.586, "electronic_dielectric_constant": 5.619, "hse06_gap_between_levels_at_gamma_ev": 3.363, "failures": [], "structure_from_the_learned_potential": {"cubic_cell_side_angstrom": 10.846, "positions_angstrom": {"Hf": [[3.721, 0.778, 6.904], [6.442, 4.545, 7.32], [5.94, 5.965, 10.256], [2.5, 7.245, 3.864], [4.018, 3.255, 9.547], [1.657, 3.813, 6.96], [6.919, 10.782, 2.531], [0.373, 4.635, 4.163], [5.316, 5.907, 3.86], [7.207, 1.906, 5.047], [4.186, 2.899, 4.503], [3.625, 10.545, 2.906], [8.108, 10.046, 10.202], [5.647, 9.345, 5.226], [0.555, 6.819, 6.886], [10.153, 10.303, 2.94], [8.58, 7.427, 2.087], [6.05, 8.599, 8.305], [8.929, 9.997, 6.221], [4.996, 2.646, 1.643], [0.276, 3.459, 9.739], [8.415, 6.943, 5.366], [0.618, 0.29, 9.104], [3.2, 5.4, 1.438]], "N": [[4.659, 4.601, 0.161], [4.331, 4.278, 2.937], [5.367, 0.567, 1.373], [0.212, 3.211, 2.66], [7.572, 9.278, 1.254], [7.309, 10.723, 4.968], [0.208, 4.928, 8.023], [2.06, 5.343, 5.608], [3.442, 2.044, 0.283], [8.785, 0.96, 2.503], [0.137, 3.091, 5.72], [6.082, 3.282, 8.996], [4.73, 9.669, 7.155], [5.432, 9.44, 3.2], [5.226, 4.645, 5.624], [4.245, 7.408, 5.16], [1.624, 4.225, 0.283], [1.597, 5.696, 2.881], [3.232, 1.76, 3.017], [8.118, 5.58, 6.979], [4.196, 6.951, 2.395], [10.44, 10.683, 4.875], [1.894, 10.632, 7.256], [4.359, 1.302, 8.711]], "O": [[5.927, 10.224, 9.645], [3.383, 4.337, 7.98], [7.612, 2.696, 6.885], [0.43, 1.643, 10.636], [10.156, 5.801, 5.462], [3.651, 10.378, 4.981], [9.322, 3.095, 8.752], [10.462, 8.595, 1.801], [7.846, 8.14, 9.296], [1.298, 2.258, 8.341], [2.707, 2.243, 5.878], [7.711, 1.219, 9.963], [1.763, 7.013, 0.617], [9.64, 3.904, 0.407], [5.164, 7.829, 10.126], [6.776, 6.693, 1.124], [3.628, 9.443, 1.04], [8.498, 3.341, 4.375], [9.648, 8.141, 6.505], [6.967, 8.185, 6.294], [7.208, 6.508, 3.747], [5.375, 1.74, 6.105], [2.177, 8.973, 2.945], [7.098, 3.185, 1.29], [8.88, 8.487, 3.845], [1.011, 0.139, 1.973], [5.898, 2.102, 3.573], [2.541, 7.307, 7.63], [2.076, 10.197, 10.127], [10.057, 10.058, 10.04], [7.714, 5.262, 9.67], [5.517, 6.287, 8.095], [9.645, 5.65, 2.78], [10.094, 0.454, 7.422], [1.344, 8.06, 5.376], [0.027, 7.564, 8.653], [9.585, 6.71, 0.289], [7.613, 10.316, 7.864]], "Zr": [[4.112, 0.163, 10.526], [7.872, 3.268, 10.249], [0.205, 5.514, 1.23], [5.414, 8.325, 1.37], [9.228, 6.7, 9.171], [3.803, 5.959, 6.644], [2.78, 8.951, 6.511], [0.618, 1.041, 6.022], [6.427, 1.229, 8.318], [1.598, 2.122, 1.55], [8.999, 2.991, 2.44], [9.425, 3.935, 6.846], [1.468, 8.947, 0.908]]}}, "structure_relaxed_by_dft": {"cubic_cell_side_angstrom": 10.841, "positions_angstrom": {"Hf": [[3.714, 0.802, 6.91], [6.428, 4.519, 7.325], [5.945, 5.95, 10.262], [2.498, 7.226, 3.865], [3.984, 3.234, 9.534], [1.674, 3.813, 6.949], [6.896, 10.799, 2.537], [0.357, 4.635, 4.151], [5.341, 5.911, 3.845], [7.193, 1.92, 5.037], [4.177, 2.901, 4.485], [3.568, 10.522, 2.925], [8.114, 10.035, 10.199], [5.656, 9.343, 5.218], [0.579, 6.822, 6.886], [10.114, 10.256, 2.945], [8.575, 7.422, 2.087], [6.04, 8.579, 8.314], [8.91, 9.982, 6.219], [5.002, 2.662, 1.625], [0.275, 3.46, 9.728], [8.432, 6.94, 5.386], [0.625, 0.293, 9.091], [3.192, 5.408, 1.405]], "N": [[4.661, 4.577, 0.163], [4.332, 4.29, 2.924], [5.364, 0.577, 1.346], [0.201, 3.22, 2.644], [7.562, 9.276, 1.264], [7.295, 10.729, 4.979], [0.21, 4.905, 8.014], [2.071, 5.367, 5.61], [3.426, 2.028, 0.282], [8.774, 0.952, 2.517], [0.133, 3.098, 5.729], [6.084, 3.261, 9.013], [4.746, 9.693, 7.157], [5.398, 9.457, 3.194], [5.242, 4.654, 5.599], [4.267, 7.401, 5.145], [1.616, 4.219, 0.294], [1.597, 5.677, 2.878], [3.227, 1.757, 2.999], [8.104, 5.579, 6.982], [4.177, 6.958, 2.395], [10.389, 10.702, 4.87], [1.888, 10.643, 7.26], [4.375, 1.29, 8.718]], "O": [[5.938, 10.197, 9.65], [3.428, 4.331, 7.941], [7.608, 2.707, 6.876], [0.418, 1.636, 10.624], [10.153, 5.797, 5.474], [3.638, 10.372, 4.988], [9.327, 3.059, 8.746], [10.442, 8.562, 1.777], [7.83, 8.133, 9.306], [1.413, 2.29, 8.39], [2.687, 2.242, 5.845], [7.718, 1.205, 9.976], [1.751, 6.993, 0.616], [9.642, 3.916, 0.402], [5.135, 7.807, 10.133], [6.766, 6.682, 1.136], [3.598, 9.446, 1.058], [8.485, 3.354, 4.365], [9.666, 8.133, 6.508], [7.001, 8.217, 6.3], [7.218, 6.576, 3.753], [5.361, 1.768, 6.093], [2.136, 8.949, 2.951], [7.097, 3.175, 1.293], [8.909, 8.527, 3.844], [1.004, 0.116, 1.985], [5.884, 2.091, 3.554], [2.556, 7.322, 7.623], [2.072, 10.171, 10.104], [10.071, 10.037, 10.038], [7.707, 5.245, 9.652], [5.533, 6.3, 8.089], [9.652, 5.669, 2.799], [10.108, 0.461, 7.406], [1.348, 8.07, 5.377], [0.04, 7.534, 8.658], [9.555, 6.692, 0.284], [7.648, 10.31, 7.895]], "Zr": [[4.103, 0.144, 10.52], [7.894, 3.248, 10.246], [0.203, 5.524, 1.232], [5.4, 8.331, 1.366], [9.21, 6.697, 9.16], [3.826, 5.982, 6.653], [2.778, 8.975, 6.507], [0.614, 1.045, 5.992], [6.439, 1.207, 8.326], [1.58, 2.098, 1.55], [8.99, 2.974, 2.439], [9.422, 3.94, 6.85], [1.443, 8.94, 0.883]]}}, "run_times": ["melt and quench on the learned potential PET-MAD-S 1.6 (with VASP's single points, to correct its pressure), 6 runs (96 to 99 atoms): 5,816 to 9,244 s each on 4 vCPUs (AMD EPYC).", "r²SCAN+rVV10 relaxation in VASP, 6 runs (96 to 99 atoms): 482 to 1,111 s each on 16 vCPUs (AMD EPYC).", "r²SCAN response to a field in VASP, 4 runs (99 atoms): 1,051 to 2,185 s each on 16 vCPUs (AMD EPYC, Intel Xeon).", "r²SCAN+rVV10 force constants in VASP, 4 runs (99 atoms): 719 to 948 s each on 16 vCPUs (AMD EPYC, Intel Xeon).", "r²SCAN+rVV10 elastic constants in VASP, 6 runs (96 to 99 atoms): 870 to 1,557 s each on 16 vCPUs (AMD EPYC, Intel Xeon).", "HSE06 levels in VASP, 4 runs (99 atoms): 252 to 397 s each on 16 vCPUs (AMD EPYC, Intel Xeon).", "r²SCAN optical spectrum in VASP, 4 runs (99 atoms): 683 to 899 s each on 16 vCPUs (AMD EPYC, Intel Xeon)."]}